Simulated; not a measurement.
{"formula": "C11H7Cl3N2O", "space_group": "P-1", "property": "refractive index and optical absorption", "method": {"name": "r²SCAN+rVV10 by independent particles, moved to HSE06's gap, without excitons, local fields, phonons or spin–orbit coupling", "program": "dft", "known_error": "In our tests on three crystals of molecules or rare-gas atoms the refractive index was 6 to 9% too high, partly because their relaxed cells are denser than the measured ones."}, "notes": ["Local fields, which are strong in a molecule or a molecular ion, would lower the index most along its bonds, and can halve the birefringence, though they hardly changed a carbonate's.", "The onsets rest on HSE06's gap, which is too narrow in such crystals, and leave out excitons, which lower a real edge and so take back much of that error, or reverse it. In our two tests, that gap lay 0.3 and 0.4 eV above the measured edge of absorption.", "Coordinates of k are in the reciprocal axes of the conventional cell.", "The remaining notes are on the crystal's structure and ground state.", "In a crystal of molecules, the gap in r²SCAN+rVV10 was typically 35 to 45% narrower than by G₀W₀ in our tests."], "structure": {"cell": {"a": 5.836, "b": 7.299, "c": 13.678, "alpha": 77.51, "beta": 84.45, "gamma": 83.94}, "sites": [["C", "2i", 0.0092, 0.3239, 0.1282], ["C", "2i", 0.063, -0.0004, 0.8556], ["C", "2i", 0.1168, 0.943, 0.2066], ["C", "2i", 0.1163, 0.8093, 0.8963], ["C", "2i", 0.1392, 0.3305, 0.58], ["C", "2i", 0.185, 0.2668, 0.1917], ["C", "2i", 0.215, 0.9759, 0.5888], ["C", "2i", 0.2437, 0.0755, 0.2317], ["C", "2i", 0.2988, 0.3035, 0.4934], ["C", "2i", 0.304, 0.1498, 0.5897], ["C", "2i", 0.4955, 0.8552, 0.3484], ["H", "2i", 0.0416, 0.6875, 0.4224], ["H", "2i", 0.0315, 0.5277, 0.9017], ["H", "2i", 0.1571, 0.7952, 0.2366], ["H", "2i", 0.18, 0.4259, 0.6252], ["H", "2i", 0.2249, 0.2665, 0.4316], ["H", "2i", 0.4525, 0.3785, 0.4759], ["H", "2i", 0.5068, 0.1393, 0.3025], ["O", "2i", 0.4096, 0.7102, 0.3478], ["N", "2i", 0.1539, 0.8294, 0.5901], ["N", "2i", 0.423, 0.0288, 0.2953], ["Cl", "2i", 0.2228, 0.1685, 0.8799], ["Cl", "2i", 0.331, 0.4356, 0.2251], ["Cl", "2i", 0.3306, 0.7355, 0.9776]], "relaxed_in": "r²SCAN+rVV10", "starting_structure": "a measured one from the Crystallography Open Database"}, "values": {"refractive_index_at_long_wavelengths": 1.8, "electronic_permittivity": 3.25, "refractive_index_at_589_nm": 1.85, "refractive_index_at_589_nm_by_polarisation": {"at 41° from c": 1.54, "at 40° from b": 1.96, "at 41° from a": 2.01}, "birefringence_at_long_wavelengths": 0.419, "birefringence_at_589_nm": 0.468, "abbe_number": 22, "onset_of_direct_absorption_at_1_per_μm_eV": 4.51, "onset_above_band_gap_eV": 0.2, "onset_of_direct_absorption_at_10_per_μm_eV": 4.56, "direct_absorption_at_589_nm_per_μm": 0, "efficiency_of_an_ideal_solar_cell_0.5_μm_thick_by_direct_absorption_percent": 0.0}, "ground_state": {"method": "r²SCAN+rVV10", "program": "dft", "energy_above_hull_meV_per_atom": 330, "magnetic_order": "none"}, "notes_on_the_results": {"notes": ["Every transition is moved up by 0.80 eV, which makes the least direct gap 4.47 eV, as in HSE06. The band gap in HSE06 is 4.31 eV, and without phonons nothing is absorbed between the two.", "The transition across r²SCAN+rVV10's least direct gap, at the zone-boundary point k = (0, 0, 0.5), is forbidden or nearly so: its Kane energy 2|p|²/m is under 0.01 eV. The first transition at that point whose mean Kane energy is 1 eV or more lies 0.11 eV higher. But absorption is strong just above that gap, so the transition across the least direct gap doesn't describe the edge.", "Some polarisation reaches 1 per μm at 4.49 eV, and at 5.35 eV all of them do, a spread of 0.86 eV. The first polarisation lies at 55° from c and the last at 37° from c, 83° apart.", "Up to 11 eV, the mean ε₂, smoothed by 0.1 eV, has 5 peaks, of which the lowest in energy and the most prominent are 5.9 at 4.8 eV, 2.4 at 5.4 eV, 3.5 at 7.9 eV and 1.7 at 9.5 eV.", "The remaining notes are on the crystal's structure and ground state.", "Its volume ends 7% smaller than in the measured structure from which it began. The calculation leaves out thermal and zero-point expansion."]}, "run_times": {"this_property": ["HSE06 single point with band energies (48 atoms, 12 k-points, bands at 6 k-points): 19 s on 16 vCPUs (AMD EPYC).", "r²SCAN+rVV10 single point with independent-particle optics (48 atoms, 32 k-points, 216 bands, k·p interpolation between the k-points): 39 s on 16 vCPUs (AMD EPYC).", "r²SCAN+rVV10 single point with independent-particle optics (48 atoms, 32 k-points, 1 k-point for the optics, 77 empty bands): 32 s on 16 vCPUs (AMD EPYC).", "Together these used 24 vCPU-minutes."]}}